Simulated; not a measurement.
{"formula": "GdMo2Al4", "space_group": "I4/mmm", "property": "magnetic moments under pressure", "method": {"name": "r²SCAN, from cells of slightly less and more volume with the shape and atoms relaxed, at 0 K", "program": "dft", "known_error": "In our tests of r²SCAN on three strongly magnetic metals, the net moment's fall with pressure was within 12% of the measured one in two of them, but three times too small in YFe₂, and in 29 crystals whose d ln m/d ln V was 1 or more, another meta-GGA found no magnetic order in half, and typically differed by a factor of two in the rest."}, "notes": ["The remaining notes are on the crystal's structure and ground state.", "r²SCAN can choose the wrong magnetic order in a metal."], "structure": {"cell": {"a": 6.739, "c": 5.337}, "sites": [["Gd", "2a", 0, 0, 0], ["Mo", "4d", 0, 0.5, 0.25], ["Al", "8h", 0.3058, 0.3058, 0]], "relaxed_in": "r²SCAN", "starting_structure": "a calculated one from the Open Quantum Materials Database"}, "values": {"log_moment_slope_with_log_volume": 0.26, "hydrostatic_bulk_modulus_GPa": 138}, "ground_state": {"method": "r²SCAN", "program": "dft", "energy_above_hull_meV_per_atom": 27, "magnetic_order": "ferromagnetic"}, "notes_on_the_results": {"notes": ["With 2% less and more volume (steps of 0.02 in ln V), and the shape and atoms relaxed, in the same magnetic order, the pressure changes by +2.86 and −2.64 GPa, which is a bulk modulus of 138 GPa. Each 1% of volume changes a by 0.35% and c by 0.31%.", "The integral of the spin density's size, which is 1.15 μB per atom, changes by −0.49% when squeezed and by +0.54% when stretched, so d ln m/d ln V is 0.26. The net moment changes by +0.016 and −0.017 μB per formula unit."]}, "run_times": {"this_property": ["r²SCAN relaxation in a fixed cell, 5 runs (7 atoms, 9×9×9 k-mesh, spin-polarised): from 6 s (1 step) to 15 s (2 steps) on 16 vCPUs (AMD EPYC), summing to 49 s."]}}